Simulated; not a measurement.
{"formula": "Fe2B", "space_group": "I4/mcm", "property": "dilute substitutional solute", "of": {"solute": "Nb", "on_the_site_of": "Fe"}, "method": {"name": "r²SCAN supercell, relaxed in a fixed cell and corrected for its strain", "program": "dft", "known_error": "In pure non-magnetic metals, plain r²SCAN missed 22 measured heats of solution by 0.13 eV on average and up to 0.5, 32 changes of volume by 0.6 Å³ and up to 3.8, with transition metals' the worst, and 18 bindings with a vacancy by 0.07 eV and up to 0.2, and all three heats at saturation were 0.3 to 0.7 eV too high; no compound was checked; no magnet was checked in this functional."}, "notes": ["One atom of Nb took the place of one of Fe in a ferromagnetic supercell of 96 atoms that repeats every 10.2 Å, and the atoms were relaxed in the fixed cell.", "No site between the atoms was calculated. Each relaxation kept its starting symmetry, so a lower form with less would have been missed. Zero-point motion and the entropy of vibrations are left out.", "The remaining notes are on the crystal's structure and ground state.", "r²SCAN can give a metal moments that are too large, or that the real one lacks, and can choose the wrong order."], "caution": "The crystal's structure or ground state is in some doubt; see the notes after the results.", "structure": {"cell": {"a": 5.09, "c": 4.238}, "sites": [["Fe", "8h", 0.1675, 0.6675, 0], ["B", "4a", 0, 0, 0.25]], "relaxed_in": "r²SCAN", "starting_structure": "a measured one from the Crystallography Open Database"}, "values": {"replaces": "Fe", "heat_of_solution_from_its_element_eV": 0.69, "chemical_potential_of_the_replaced_atom_for_that_heat_from_its_element_eV": -0.19, "heat_of_solution_at_saturation_eV": 1.86, "change_of_volume_Å3_per_solute_atom": 6.9, "solute_moment_μB": -0.2}, "ground_state": {"method": "r²SCAN", "program": "dft", "energy_above_hull_meV_per_atom": 0, "magnetic_order": "ferromagnetic"}, "notes_on_the_results": {"notes": ["Its heat of solution on Fe is 0.69 eV, counted from bcc Nb (space group Im-3m). That is for the growth of the host that favours the solute most, with a chemical potential, counted from the element at 0 K, of −0.19 eV for Fe, in equilibrium with solid Fe₃B₂ from OQMD. At saturation the heat on Fe is 1.86 eV, with chemical potentials, counted from the elements at 0 K, of −0.98 eV for Nb and 0.00 eV for Fe, in equilibrium with elemental Fe and solid Nb₃B₄ from the Materials Project. The higher that is, the less dissolves there. The other elements' sites weren't calculated, and may be cheaper.", "Relaxing moves the nearest atoms: 4 B by 0.14 Å outwards on average; 3 Fe by 0.08 Å outwards on average. By the cell's stress and the host's bulk modulus, each atom of Nb would swell the crystal by 6.9 Å³, or 76% of a mean atom's volume. For the fixed cell's strain, 0.03 eV has been taken off its energy there. For so large a misfit, larger cells changed the heats by up to 0.2 eV in our tests. The Nb has a moment of 0.24 μB, against the host's. It changes the crystal's net moment by −4.54 μB.", "The remaining notes are on the crystal's structure and ground state.", "Learned potentials relaxed some other structures of this formula and put them higher, and DFT didn't calculate them, so one may still be lower."]}, "run_times": {"this_property": ["Choice of a supercell: 2 s on 16 vCPUs (Intel Xeon).", "r²SCAN single point, 5 runs (spin-polarised): from 48 s (6 atoms, 3,200 k-points) to 2.0 min (96 atoms, 16 k-points) on 16 vCPUs, summing to 6.7 min.", "r²SCAN single point (96 atoms, 200 k-points, spin-polarised): 8.2 min on 32 vCPUs (AMD EPYC).", "r²SCAN relaxation in a fixed cell, 2 runs (96 atoms, 16 k-points, spin-polarised): 1.9 min (4 steps) and 2.4 min (6 steps) on 16 vCPUs.", "Together these used 7.3 vCPU-hours.", "Its runs, timed or not, include those on the perfect crystal, but not any shared ones behind its elements' energies and its competing phases."]}}